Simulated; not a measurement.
{"formula": "Nd3NiGaS7", "space_group": "P6_3", "property": "phonon spectrum", "method": {"name": "harmonic phonons by finite displacements in r²SCAN", "program": "Our DFT code for the forces and phonopy 4.13 for the interpolation, with our own scripts for the force constants and sums", "known_error": "In our tests of r²SCAN on magnetic insulators, mostly with a U, the highest optical frequency at Γ, without any longitudinal shift, was typically 1% from the measured one and at worst 35% (17 crystals), and the entropy, which lacks the spins' part, up to 22% too low (4)."}, "notes": ["The force constants are from frozen waves at 4 distinct wavevectors, on a superlattice that is at least 12 Å across.", "The LO–TO splitting is from Born charges and ε∞ found by perturbation theory in our DFT code with PBEsol+U, on the crystal as relaxed in PBEsol+U, with a U of 6.2 eV on Ni, so the longitudinal modes and the highest frequency are less sure than the rest.", "The optical frequencies at Γ are without the shift of the longitudinal modes.", "The sums over the modes are given whether or not the crystal survives to each temperature, and leave out anharmonicity, thermal expansion and the spins' part.", "The sums also lack the part of the 4f electrons that are held in the core.", "An instability between the calculated wavevectors could be missed, as could a weak one to a uniform strain.", "The Debye temperature is that of a Debye spectrum with the same mean frequency, and can lie far from the usual one, which rests on the sound waves.", "The dispersion's lines are in the reciprocal axes of the conventional cell, and run from Γ up to the wave that doubles the primitive cell. A point with * is interpolated, which is least sure for the lowest branches, and can make a real mode imaginary. At ζ = 0 the longitudinal modes have their shift for that direction.", "Our tests of these vibrations against measurement had no crystal with a partly filled 4f shell in the core.", "The remaining notes are on the crystal's structure and ground state.", "Nd is calculated as trivalent, with its 4f electrons held in the core, so their moment and levels are left out. Its PAW file is pslibrary's, regenerated with an added f projector that was set by agreement with VASP.", "r²SCAN can choose the wrong magnetic order, or give one to a crystal that really has none."], "caution": "The crystal's structure or ground state is in some doubt; see the notes after the results.", "structure": {"cell": {"a": 9.881, "c": 6.208}, "sites": [["Nd", "6c", 0.1554, 0.3757, 0], ["Ni", "2a", 0, 0, 0.3222], ["Ga", "2b", "1/3", "2/3", 0.4235], ["S", "2b", "1/3", "2/3", 0.7846], ["S", "6c", 0.0915, 0.5686, 0.2765], ["S", "6c", 0.0962, 0.2265, 0.5836]], "relaxed_in": "r²SCAN", "starting_structure": "a calculated one from the Materials Project"}, "values": {"has_imaginary_modes": false, "highest_frequency_cm-1": 391, "optical_frequencies_at_gamma_cm-1": [45, 72, 72, 76, 78, 78, 86, 86, 88, 89, 100, 100, 101, 101, 109, 109, 116, 116, 129, 129, 132, 135, 135, 147, 152, 166, 175, 182, 184, 184, 185, 190, 190, 192, 200, 200, 203, 203, 220, 220, 227, 227, 233, 234, 235, 235, 239, 239, 241, 252, 252, 255, 263, 263, 264, 276, 286, 294, 294, 296, 296, 342, 342, 348, 349, 354, 354, 380, 381], "highest_longitudinal_frequency_at_gamma_cm-1": 391, "frequencies_at_zone_boundary_cm-1": {"M": [38, 43, 48, 51, 70, 72, 73, 75, 79, 81, 87, 92, 92, 93, 94, 96, 99, 104, 114, 116, 120, 123, 128, 135, 137, 145, 147, 153, 161, 163, 181, 183, 185, 185, 191, 192, 193, 199, 203, 205, 215, 217, 224, 227, 228, 230, 234, 236, 239, 240, 240, 245, 245, 255, 256, 262, 265, 276, 284, 290, 296, 297, 298, 306, 343, 348, 348, 353, 355, 358, 380, 381], "L": [53, 53, 60, 60, 69, 69, 71, 71, 80, 80, 85, 85, 92, 92, 104, 104, 112, 112, 118, 118, 120, 120, 125, 125, 129, 129, 136, 136, 169, 169, 186, 186, 192, 192, 196, 196, 203, 203, 207, 207, 210, 210, 215, 215, 219, 219, 235, 235, 237, 237, 247, 247, 254, 254, 258, 258, 262, 262, 281, 281, 296, 296, 303, 303, 347, 347, 348, 348, 351, 351, 386, 386], "A": [55, 55, 57, 57, 64, 64, 65, 65, 67, 67, 94, 94, 102, 102, 102, 102, 112, 112, 117, 117, 118, 118, 128, 128, 129, 129, 132, 132, 176, 176, 184, 184, 190, 190, 191, 191, 206, 206, 207, 207, 212, 212, 215, 215, 221, 221, 237, 237, 237, 237, 252, 252, 254, 254, 256, 256, 263, 263, 282, 282, 294, 294, 302, 302, 346, 346, 349, 349, 349, 349, 387, 387]}, "dispersion_cm-1": {"(ζ, 0, 0)": {"ζ = 0": [0, 0, 0, 45, 72, 72, 76, 78, 78, 86, 86, 88, 89, 100, 101, 101, 101, 109, 110, 116, 116, 129, 133, 135, 135, 136, 147, 152, 166, 175, 182, 184, 184, 185, 190, 190, 192, 200, 200, 203, 216, 220, 227, 227, 229, 233, 234, 235, 239, 239, 240, 241, 252, 252, 255, 263, 264, 276, 286, 286, 294, 294, 296, 309, 342, 348, 349, 353, 353, 354, 380, 381], "ζ = 1/4*": [25, 26, 39, 52, 69, 71, 72, 74, 78, 83, 89, 89, 92, 96, 98, 98, 101, 109, 112, 117, 118, 128, 129, 135, 137, 137, 150, 153, 159, 172, 181, 182, 184, 186, 188, 191, 194, 199, 202, 204, 217, 218, 224, 227, 229, 231, 234, 237, 239, 240, 241, 242, 248, 253, 256, 263, 265, 276, 285, 288, 295, 296, 297, 307, 342, 348, 348, 353, 354, 356, 380, 381], "ζ = 1/2": [38, 43, 48, 51, 70, 72, 73, 75, 79, 81, 87, 92, 92, 93, 94, 96, 99, 104, 114, 116, 120, 123, 128, 135, 137, 145, 147, 153, 161, 163, 181, 183, 185, 185, 191, 192, 193, 199, 203, 205, 215, 217, 224, 227, 228, 230, 234, 236, 239, 240, 240, 245, 245, 255, 256, 262, 265, 276, 284, 290, 296, 297, 298, 306, 343, 348, 348, 353, 355, 358, 380, 381]}, "(ζ, ζ, 0)": {"ζ = 0": [0, 0, 0, 45, 72, 72, 76, 78, 78, 86, 86, 88, 89, 100, 101, 101, 101, 109, 110, 116, 116, 129, 133, 135, 135, 136, 147, 152, 166, 175, 182, 184, 184, 185, 190, 190, 192, 200, 200, 203, 216, 220, 227, 227, 229, 233, 234, 235, 239, 239, 240, 241, 252, 252, 255, 263, 264, 276, 286, 286, 294, 294, 296, 309, 342, 348, 349, 353, 353, 354, 380, 381], "ζ = 1/3*": [41, 53, 54, 54, 62, 62, 74, 74, 81, 85, 85, 88, 93, 96, 97, 97, 105, 105, 105, 118, 120, 120, 135, 135, 139, 142, 142, 158, 159, 159, 181, 184, 184, 188, 188, 194, 194, 196, 205, 205, 214, 219, 219, 228, 229, 231, 231, 236, 236, 239, 240, 249, 249, 253, 260, 260, 263, 276, 282, 293, 298, 298, 302, 302, 343, 348, 348, 355, 355, 356, 381, 381], "ζ = 1/2": [38, 43, 48, 51, 70, 72, 73, 75, 79, 81, 87, 92, 92, 93, 94, 96, 99, 104, 114, 116, 120, 123, 128, 135, 137, 145, 147, 153, 161, 163, 181, 183, 185, 185, 191, 192, 193, 199, 203, 205, 215, 217, 224, 227, 228, 230, 234, 236, 239, 240, 240, 245, 245, 255, 256, 262, 265, 276, 284, 290, 296, 297, 298, 306, 343, 348, 348, 353, 355, 358, 380, 381]}, "(0, 0, ζ)": {"ζ = 0": [0, 0, 0, 46, 72, 72, 76, 78, 78, 86, 86, 88, 90, 100, 100, 101, 101, 109, 109, 116, 116, 129, 129, 133, 135, 135, 148, 152, 170, 175, 184, 184, 185, 189, 190, 190, 200, 200, 203, 203, 212, 220, 220, 227, 227, 233, 235, 235, 239, 239, 241, 252, 252, 255, 257, 263, 263, 264, 286, 290, 294, 294, 296, 296, 342, 342, 348, 349, 353, 353, 381, 391], "ζ = 1/4*": [35, 35, 52, 59, 65, 65, 67, 72, 73, 79, 81, 87, 99, 102, 102, 102, 102, 111, 115, 118, 120, 127, 128, 129, 134, 134, 135, 150, 170, 172, 182, 187, 187, 188, 189, 193, 201, 205, 205, 208, 216, 216, 219, 219, 222, 228, 229, 231, 242, 243, 245, 251, 252, 256, 259, 260, 262, 263, 285, 286, 292, 295, 298, 300, 343, 345, 349, 349, 351, 352, 383, 390], "ζ = 1/2": [55, 55, 57, 57, 64, 64, 65, 65, 67, 67, 94, 94, 102, 102, 102, 102, 112, 112, 117, 117, 118, 118, 128, 128, 129, 129, 132, 132, 176, 176, 184, 184, 190, 190, 191, 191, 206, 206, 207, 207, 212, 212, 215, 215, 221, 221, 237, 237, 237, 237, 252, 252, 254, 254, 256, 256, 263, 263, 282, 282, 294, 294, 302, 302, 346, 346, 349, 349, 349, 349, 387, 387]}}, "density_of_states": {"bin_width_cm-1": 20, "percent_of_modes": [0, 1, 4, 8, 8, 8, 8, 2, 2, 10, 9, 8, 9, 3, 6, 2, 0, 8, 0, 3]}, "mean_frequency_cm-1": 193, "mean_frequency_by_element_cm-1": {"Nd": 107, "Ni": 144, "Ga": 188, "S": 238}, "debye_temperature_of_the_mean_frequency_K": 371, "widest_gap_cm-1": 33, "branch_groups": [{"branches": 64, "range_cm-1": [0, 309], "kinetic_energy_percent": {"S": 56, "Nd": 28}}, {"branches": 6, "range_cm-1": [342, 358], "kinetic_energy_percent": {"S": 81, "Ga": 18}}, {"branches": 2, "range_cm-1": [380, 391], "kinetic_energy_percent": {"S": 77, "Ga": 22}}], "zero_point_energy_meV_per_atom": 35.9, "vibrational_free_energy_meV_per_atom": {"50 K": 35, "100 K": 32, "200 K": 15, "298 K": -13, "600 K": -139, "1000 K": -366}, "vibrational_entropy_J_per_K_mol_atoms": {"50 K": 3.2, "100 K": 10.1, "200 K": 22.5, "298 K": 31.2, "600 K": 47.9, "1000 K": 60.5}, "isochoric_heat_capacity_J_per_K_mol_atoms": {"50 K": 6.3, "100 K": 14.0, "200 K": 20.8, "298 K": 22.9, "600 K": 24.4, "1000 K": 24.7}, "isochoric_specific_heat_at_298_K_J_per_g_K": 0.35, "mean_on_site_force_constant_N_per_m": {"Nd": 123, "Ni": 80, "Ga": 195, "S": 118}, "rms_displacement_along_one_axis_at_298_K_Å": {"Nd": 0.092, "Ni": 0.095, "Ga": 0.091, "S": 0.093}, "rms_displacement_along_one_axis_at_0_K_Å": {"Nd": 0.037, "Ni": 0.047, "Ga": 0.043, "S": 0.051}, "rms_displacement_by_axis_at_298_K_Å": {"Nd": {"c": 0.095, "perpendicular to c": 0.09}, "Ni": {"c": 0.098, "perpendicular to c": 0.094}, "Ga": {"c": 0.08, "perpendicular to c": 0.096}, "S": {"c": 0.092, "perpendicular to c": 0.093}}}, "ground_state": {"method": "r²SCAN", "program": "our DFT code", "energy_above_hull_meV_per_atom": 0, "magnetic_order_without_4f_moments": "antiferromagnetic"}, "notes_on_the_results": {"notes": ["The zone's boundary is listed only where a wave doubles the cell. The softest mode there has 72% of its kinetic energy on Nd and 20% on S, and moves the atoms mostly perpendicular to c. Nd moves furthest.", "The forces are those of its calculated antiferromagnetic order at 0 K.", "The remaining notes are on the crystal's structure and ground state.", "Without a U, the gap in r²SCAN of a compound with moments on an open d shell can be several times too narrow."]}, "run_times": {"this_property": ["Our DFT code, r²SCAN single point, 109 runs (spin-polarised): from 45 s (24 atoms, 72 k-points) to 4.0 min (48 atoms, 36 k-points) on 16 vCPUs (AMD EPYC), summing to 4.7 h.", "Our DFT code, PBEsol+U single point (24 atoms, 36 k-points, spin-polarised): 80 s on 4 vCPUs (AMD EPYC).", "Our DFT code, PBEsol+U single point (24 atoms, 96 k-points, spin-polarised): 52 s on 16 vCPUs (AMD EPYC).", "Our DFT code, PBEsol+U relaxation (24 atoms, 36 k-points, spin-polarised, 7 steps): 2.6 min on 16 vCPUs (AMD EPYC).", "Our DFT code, PBEsol+U single point with band energies, 3 runs (24 atoms, 96 k-points, spin-polarised): from 54 s (bands at 9 k-points) to 97 s (bands at 59 k-points) on 16 vCPUs (AMD EPYC), summing to 3.7 min.", "Our DFT code, PBEsol+U DFPT permittivity and Born charges with their ground state (24 atoms, 45 k-points, 288-point k-mesh for the field's response in a reduced basis, spin-polarised): 11 min on 32 vCPUs (Intel Xeon).", "phonopy, phonon spectrum and thermal properties from given force constants (24 atoms): 6 s on 4 vCPUs (AMD EPYC).", "phonopy, phonon density of states from given force constants (24 atoms): 3 s on 4 vCPUs (AMD EPYC).", "phonopy, phonon dispersion from given force constants (24 atoms): 2 s on 4 vCPUs (AMD EPYC).", "Together these used 82 vCPU-hours."]}}